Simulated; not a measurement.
{"fragment": "BH2", "formula": "BH2", "face": "Ru(0001)", "about": "Part of a network of reactions for the thermal atomic layer deposition of Ru on itself. The slab was cut from the crystal at rev-vdW-DF2's lattice (a = 2.711, c = 4.276 Å), and is 6.4 Å thick, with its lowest 50% of atoms held. In rev-vdW-DF2's tests of this slab with Cl, CO and an adatom, a finer k-mesh than the energies' moved an energy of adsorption by up to 0.01 eV (0.5%), a wider cell (where the site was the same) by 0.01 eV (0.6%), and more held layers by 0.07 eV (3.3%), where the percentages are of those energies' mean size.", "method": "Plane-wave PAW DFT. rev-vdW-DF2 made the structures and vibrations, from starts that learned potentials proposed, and r²SCAN+rVV10, optB88-vdW and RPBE are single points on those structures. optB88-vdW is close kin to rev-vdW-DF2, so their agreement shows little, and RPBE has no dispersion, so it binds large fragments too weakly. A star marks what is adsorbed. Each fragment is alone in its cell on a clean face, where a film that grows is crowded and rough. Energies are electronic, with no zero-point energy unless they say so. The slab is Ru64, with its lowest 32 atoms held, in a cell of 1.02 nm² by 22.5 Å, with a dipole correction. Its k-mesh is 2×2 shifted for structures and 3×3 shifted for energies, which are extrapolated from a Gaussian smearing of 0.2 eV. Each energy had a search for lower electronic states. rev-vdW-DF2's also tested for a magnet, and the other methods have spin only where it found one. Free molecules and solids were relaxed in rev-vdW-DF2 too, in cells and meshes of their own, and each method has one cutoff for them and the slab. Atoms count as bonded within 1.22 times the sum of their covalent radii plus 0.1 Å, and hollows of different stacking aren't told apart. Wavenumbers are with the slab held still, so by the reduced mass the stretch of a bond to one of its atoms is too low, by up to about half where that atom is much the lighter.", "search": "The learned potential PET-MAD relaxed 32 starts, which were made by docking it at random sites. It then tried 16 changes to the lowest. Another learned potential relaxed 96 more starts. DFT relaxed 2 of the proposed structures.", "known_errors": ["Against 9 binding energies of H, O and small molecules on Ru, Rh and Ir, derived from measurements, the mean absolute error was 0.33 eV (29% of the mean size) in rev-vdW-DF2, 0.49 (43%) in r²SCAN+rVV10, 0.33 (29%) in optB88-vdW and 0.29 (25%) in RPBE. In rev-vdW-DF2, all of them were too strong. RPBE's error is mostly that of NH₃ and two alkanes, which it binds too weakly or not at all. In rev-vdW-DF2, 7 differences between them of over 0.2 eV (0.61 on average) were 25% off, and 100% had the right sign. So rev-vdW-DF2 missed our pass mark (0.2 eV and 25%, with differences under 50% off and 85% right in sign). Trends between faces are barely tested. No measured case had a halogen, a precursor or a large ligand, or was on Mo or a compound.", "A random 75 early fragments were searched again, about three times as hard and from another seed. In rev-vdW-DF2 that found a state over 0.1 eV lower (3% of a mean formation energy) in 6 of them, by at most 0.8 eV. The larger ones among them had had about 50 to 65 starts on PET-MAD, where later ones have 112."], "formation_energy_eV": {"reaction": "BH3(g) → BH2* + 0.5 H2(g)", "rev-vdW-DF2": -2.3, "r²SCAN+rVV10": -2.56, "optB88-vdW": -2.09, "RPBE": -1.78, "range": "0.78 eV, 36% of their mean size (0.47 eV without RPBE)", "signs": "agree"}, "in_rev-vdW-DF2": {"bonded": "B to 3 Ru; H to 1 Ru (×2)", "bonds_to_the_slab_Å": {"B1–Ru(s)": [2.08, 2.08, 2.11], "H2–Ru(s)": [1.86], "H3–Ru(s)": [1.85]}, "own_bonds_Å": {"B1–H2": 1.31, "B1–H3": 1.31}, "bader_charge_e": -0.18, "bader_charges_e": {"B1": 0.64, "H2": -0.41, "H3": -0.41}, "work_function_eV": {"clean": 5.3, "with_it": 5.19}, "d_band_centre_of_the_bonded_atoms_when_clean_eV": -1.46, "largest_move_of_a_slab_atom_Å": 0.12, "wavenumbers_cm-1": "369 407 500 513 608 799 1130 1817 1872", "poses_and_their_eV_above_it_on_the_structures_mesh": [["B to 3 Ru; H to 1 Ru (×2)", 0.0], ["B to 3 Ru; H to 1 Ru", 0.05]], "structure_Å": "B1 0.00 0.00 1.33; H2 0.10 1.20 1.85; H3 -0.99 -0.69 1.85; Ru(s) -1.41 -0.84 0.05; Ru(s) 1.46 -0.84 0.06; Ru(s) 0.02 1.64 0.05"}, "run_times": ["a search for a fragment's poses with the learned potential PET-MAD (67 atoms): 75 s on 16 vCPUs (AMD EPYC).", "relaxations with a learned potential, and not DFT (67 atoms): 16 s on one shared H100.", "rev-vdW-DF2 relaxation of a slab, 3 runs (64 to 67 atoms): 29 to 68 s each on 16 vCPUs (AMD EPYC, Intel Xeon).", "rev-vdW-DF2 single point on a slab, with a search for lower electronic states, 3 runs (64 to 67 atoms): 16 to 310 s each on 16 vCPUs (AMD EPYC).", "r²SCAN+rVV10 single point on a slab, with a search for lower electronic states, 2 runs (64 to 67 atoms): 130 to 188 s each on 16 vCPUs (AMD EPYC, Intel Xeon).", "optB88-vdW single point on a slab, with a search for lower electronic states, 2 runs (64 to 67 atoms): 32 to 66 s each on 16 vCPUs (AMD EPYC, Intel Xeon).", "RPBE single point on a slab, with a search for lower electronic states, 2 runs (64 to 67 atoms): 24 to 47 s each on 16 vCPUs (AMD EPYC, Intel Xeon).", "rev-vdW-DF2 force constants of an adsorbate by finite differences in the DFT code (67 atoms): 916 s on 16 vCPUs (Intel Xeon)."]}